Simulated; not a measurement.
{"formula": "LaY2Ni", "space_group": "Cmcm", "property": "electric field gradients and quadrupole couplings", "method": {"name": "r²SCAN", "program": "our DFT code", "known_error": "In our tests on 74 crystals, none a known magnet or with a U, 83 quadrupole couplings lay typically 10% from the measured ones, but small ones can be far off, and in four salts with nearly degenerate d orbitals Fe's Mössbauer splittings were mostly 1.6 to 3 times too large."}, "notes": ["The gradients are for atoms at rest. Vzz is the tensor's principal value of largest size. A coupling is the size of eQVzz/h, for the isotope's tabulated quadrupole moment Q (Stone, IAEA, INDC(NDS)-0833, 2021).", "The gradient at Ni is less sure than the known error says. In our repeats of gradients over 0.3 × 10²¹ V/m² that passed our other checks, our DFT code's and VASP's sizes differed by over a quarter at 17 of 48 sites of Ni and 12 of 44 of Ir, against 4% of all others.", "The gradients are those of the magnetic state, whose order, uneven filling of the orbitals or slight distortion can give a site a gradient or an asymmetry that the structure's symmetry forbids. Where it makes a site's atoms differ, the largest is given. An NQR line leaves out the hyperfine field of that order, which would split it."], "caution": "Some of these results are doubtful; see the notes after them.", "values": {"sites": {"La": {"Vzz_1e21_V_per_m2": -9.04, "asymmetry": 0.64, "Vzz_axis": "along b", "isotope": "139La", "quadrupole_coupling_size_MHz": 45.0, "highest_NQR_line_MHz": 9.24}, "Y": {"Vzz_1e21_V_per_m2": -1.55, "asymmetry": 0.54}, "Ni": {"Vzz_1e21_V_per_m2": 6.09, "asymmetry": 0.44, "isotope": "61Ni", "quadrupole_coupling_size_MHz": 23.9, "highest_NQR_line_MHz": 12.3}}}, "structure": {"cell": {"a": 3.682, "b": 12.539, "c": 9.82}, "sites": [["La", "4c", 0, 0.0857, 0.25], ["Y", "8f", 0, 0.3571, 0.0729], ["Ni", "4c", 0, 0.7599, 0.25]], "relaxed_in": "r²SCAN", "starting_structure": "a calculated one from the Alexandria database"}, "ground_state": {"method": "r²SCAN", "program": "our DFT code", "energy_above_hull_meV_per_atom": 38, "magnetic_order": "ferromagnetic", "kind_of_order_is_decided_in_this_method": false}, "notes_on_the_results": {"notes": ["At Y and Ni, a coarser mesh of k-points may change the gradient by up to a quarter, or by 0.04 × 10²¹ V/m² where it is small.", "The remaining notes are on the crystal's structure and ground state.", "Another structure of this formula, one from Alexandria in space group Pnma, lies 31 meV per atom below the crystal.", "DFT often gives a metal weak moments that the real one lacks, so this one's may not be real."]}, "run_times": {"this_property": ["Our DFT code, r²SCAN single point with electric field gradients, 2 runs (8 atoms, spin-polarised): 83 s (1,800 k-points) and 2.2 min (864 k-points) on 16 vCPUs."]}}